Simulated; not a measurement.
{"formula": "AgCuNiF6", "space_group": "P-31c", "property": "lattice thermal conductivity", "of": {"temperature_K": 300}, "method": {"name": "the phonons' Boltzmann equation with three-phonon, four-phonon and isotope scattering but none by spins, and wave-like tunnelling between branches, on forces from r²SCAN+U", "program": "The DFT code, phono3py 4.13 and FourPhonon 1.3, with our own scripts for the force constants and the isotopes' scattering", "known_error": "In our test of r²SCAN near 300 K on 44 crystals that are bonded in three dimensions, it lay typically 13% above single crystals' measured values and 50% above polycrystals', and one in ten was off by a factor of 2. None of those was a metal or a magnet, or held hydrogen. Our tests used an earlier version of our scripts."}, "notes": ["The crystal is taken as perfectly ordered, and any mixing of its elements on one kind of site, as in a solid solution, would usually lower the conductivity, and greatly if their masses differ widely.", "The conductivity is a mean over directions, for the perfect lattice as it is at 0 K, whether or not that survives to this temperature.", "The force constants were fitted to the forces in 78 randomly displaced supercells, with Born charges found by perturbation theory with PBEsol+U, on the crystal as relaxed in that, with a U of 7 eV on Cu and 6.2 eV on Ni.", "The forces are those of the antiferromagnetic state that was calculated, at 0 K. Heat that the spins carry is left out, and so is their scattering of phonons. That scattering would lower the lattice's part, above all where the spins are disordered. In our test at 300 K, MnF₂, MnO and MnTe, and NiO and Fe₂O₃ with a U, came out at 0.7 to 1.4 times their measured conductivities, but Cr₂O₃ at 3.4 times.", "The strongest bonds set the cubic forces' share, which says little of a loosely held atom.", "The carriers' medians are weighted by the heat that each mode carries, and that of the free path needn't be the product of the other two. These medians follow whichever modes still carry the heat, so more scattering can raise them.", "Branches are counted from the lowest at each wavevector.", "The phonons' mesh has 405 wavevectors, and a listed mode's share of the heat is that of all its equivalent wavevectors together. The modes nearest Γ also stand for the longer waves that the mesh misses, so their shares, and those of the lowest frequencies, depend on the mesh.", "Tunnelling between branches is in the conductivity, and is left out of the shares of the heat and of the medians.", "The heat capacity and the diffusivity too are the vibrations' alone.", "Wavevectors q are in the reciprocal axes of the conventional cell.", "The remaining notes are on the crystal's structure and ground state.", "r²SCAN+U can choose the wrong magnetic order, or give one to a crystal that really has none."], "caution": "Some of these results are doubtful; see the notes after them.", "values": {"conductivity_W_per_m_K": 2.7, "conductivity_by_axis_W_per_m_K": {"a": 3.2, "b": 3.2, "c": 1.7}, "isotopically_pure_conductivity_W_per_m_K": 2.7, "conductivity_in_100_nm_grains_W_per_m_K": 2.3, "conductivity_by_axis_within_one_100_nm_grain_W_per_m_K": {"a": 2.8, "b": 2.8, "c": 1.4}, "frequency_below_which_heat_is_carried_in_100_nm_grains_cm-1": {"50%": 61, "90%": 200}, "percent_of_heat_by_the_lowest_three_branches_in_100_nm_grains": 49, "lattice_thermal_diffusivity_mm2_per_s": 0.96, "isochoric_heat_capacity_MJ_per_m3_K": 2.81, "heat_carriers": {"median_free_path_nm": 9.2, "median_speed_km_per_s": 1.8, "median_lifetime_ps": 4.8, "percent_of_heat_capacity_that_carries_half_the_heat": 2.1}, "frequency_below_which_heat_is_carried_cm-1": {"50%": 55, "90%": 183}, "percent_of_heat_by_frequency_cm-1": {"0 to 25": 11, "25 to 50": 33, "50 to 75": 23, "75 to 100": 13, "100 to 125": 4, "125 to 150": 4, "150 to 175": 2, "175 to 200": 2, "200 to 225": 3, "225 to 250": 2, "over 250": 4}, "percent_of_heat_by_branch": {"1": 18, "2": 18, "3": 20, "4": 7, "5": 9, "6": 6, "7 to 54": 22}, "modes_that_carry_the_most_heat": [{"branch": 3, "at": "q = (1/9, 0, 0)", "equivalent_wavevectors": 6, "frequency_cm-1": 41, "speed_km_per_s": 4.8, "lifetime_ps": 14, "percent_of_heat": 6.8}, {"branch": 1, "at": "q = (1/9, 0, 1/5)", "equivalent_wavevectors": 12, "frequency_cm-1": 20, "speed_km_per_s": 1.9, "lifetime_ps": 28, "percent_of_heat": 3.8}, {"branch": 3, "at": "q = (1/9, 0, 1/5)", "equivalent_wavevectors": 12, "frequency_cm-1": 47, "speed_km_per_s": 4.1, "lifetime_ps": 6.0, "percent_of_heat": 3.6}, {"branch": 3, "at": "q = (0, 0, 1/5)", "equivalent_wavevectors": 2, "frequency_cm-1": 26, "speed_km_per_s": 3.8, "lifetime_ps": 36, "percent_of_heat": 3.2}, {"branch": 2, "at": "q = (1/9, 0, 1/5)", "equivalent_wavevectors": 12, "frequency_cm-1": 22, "speed_km_per_s": 2.2, "lifetime_ps": 16, "percent_of_heat": 2.7}, {"branch": 2, "at": "q = (1/9, 0, 0)", "equivalent_wavevectors": 6, "frequency_cm-1": 19, "speed_km_per_s": 2.4, "lifetime_ps": 16, "percent_of_heat": 2.1}, {"branch": 1, "at": "q = (1/9, 0, 0)", "equivalent_wavevectors": 6, "frequency_cm-1": 14, "speed_km_per_s": 1.7, "lifetime_ps": 25, "percent_of_heat": 1.7}, {"branch": 6, "at": "q = (1/9, 1/9, 0)", "equivalent_wavevectors": 6, "frequency_cm-1": 69, "speed_km_per_s": 4.2, "lifetime_ps": 4.9, "percent_of_heat": 1.4}], "heat_capacity_weighted_anharmonic_linewidth_percent_of_frequency": 3.0, "cubic_forces_at_classical_thermal_displacements_percent_of_harmonic": 22, "four_phonon_percent_of_heat_carrying_phonons_scattering": 10, "tunnelling_percent_of_conductivity": 14}, "structure": {"cell": {"a": 5.161, "c": 9.951}, "sites": [["Ag", "2b", 0, 0, 0], ["Cu", "2c", "1/3", "2/3", 0.25], ["Ni", "2d", "2/3", "1/3", 0.25], ["F", "12i", 0.0119, 0.3659, 0.1432]], "relaxed_in": "r²SCAN+U (U = 2.4 eV on Ni)", "starting_structure": "a calculated one from the Alexandria database"}, "ground_state": {"method": "r²SCAN+U", "program": "dft", "energy_above_hull_meV_per_atom": 17, "magnetic_order": "antiferromagnetic"}, "notes_on_the_results": {"notes": ["Those differ slightly, which adds to the error of any difference between the runs, and can by itself fail a check.", "The Born charges and ε∞ were averaged over the lattice's symmetry, which moved the charges by up to 18% of the largest one.", "The isotopes' scattering is by Tamura's formula, with each atom's density of modes from our own sum over 18,518 wavevectors, in place of phono3py's widths.", "The conductivity would be 9% higher without four-phonon scattering, and unchanged in the relaxation-time approximation.", "Our own correction for the longest sound waves, which phono3py's mesh samples poorly, gives 9% of the conductivity.", "The grains' walls are taken to scatter every phonon. The conductivity in grains includes 0.39 W/(m K) of tunnelling, which was calculated again with the walls' scattering added to the modes' widths. The values by axis within one grain include tunnelling.", "Tunnelling isn't calculated again for the mean values without four-phonon scattering and with one isotope of each element, but is held at 0.39 W/(m K).", "By the fitted force constants, the lowest optical mode at Γ is 50 cm⁻¹, moving the atoms mostly perpendicular to c, with 50% of its kinetic energy on F, 25% on Cu and 25% on Ni; and the lowest mode of the waves that double the cell, at A, is 31 cm⁻¹, moving the atoms mostly perpendicular to c, with 37% of its kinetic energy on F, 24% on Ag, 20% on Cu and 19% on Ni. Under 40 cm⁻¹ the fit can be off by tens of cm⁻¹, and can hide a weak instability. A mode can be low because its atoms are heavy, so these shares needn't show which atom is held most loosely.", "A separate calculation of its harmonic spectrum, by frozen waves, found no imaginary mode at its own wavevectors.", "The remaining notes are on the crystal's structure and ground state.", "The crystal has moments on Cu, which has no U, and in our tests on such compounds the gap in r²SCAN+U was typically a third of HSE06's."]}, "run_times": {"this_property": ["Drawing of randomly displaced supercells: 2 s on 4 vCPUs (AMD EPYC).", "r²SCAN+U single point, 82 runs (spin-polarised): from 51 s (54 atoms, 3×3×3 k-mesh) to 4.2 min (90 atoms, 30 k-points) on 16 vCPUs (AMD EPYC), summing to 3.1 h.", "PBEsol+U single point (18 atoms, 48 k-points, spin-polarised): 37 s on 4 vCPUs (AMD EPYC).", "PBEsol+U search for the lowest filling of the orbitals, 3 runs (18 atoms, 12 k-points, spin-polarised, light settings): 22 s to 3.3 min each on 4 vCPUs (AMD EPYC), summing to 4.8 min.", "PBEsol+U single point, 9 runs (18 atoms, spin-polarised): from 18 s (24 k-points, light settings) to 76 s (48 k-points) on 4 vCPUs (AMD EPYC), summing to 6.8 min.", "PBEsol+U single point, 2 runs (18 atoms, spin-polarised): 44 s (192 k-points) and 50 s (180 k-points) on 16 vCPUs (AMD EPYC).", "PBEsol+U relaxation, 3 runs (18 atoms, spin-polarised): from 34 s (108 k-points, 2 steps) to 2.6 min (196 k-points, 12 steps) on 16 vCPUs (AMD EPYC), summing to 4.2 min.", "PBEsol+U single point with band energies, 2 runs (18 atoms, 180 k-points, spin-polarised): 48 s (bands at 52 k-points) and 59 s (bands at 244 k-points) on 16 vCPUs (AMD EPYC).", "PBEsol+U DFPT permittivity and Born charges with their ground state (18 atoms, 180 k-points, further k-points of its own for the field's response, spin-polarised): 4.4 min on 16 vCPUs (AMD EPYC).", "phono3py and FourPhonon, phonon Boltzmann transport with three-phonon scattering and randomly sampled four-phonon processes, after a fit of force constants to given forces (18 atoms, 405 three-phonon q-points): 3.9 min on 16 vCPUs (Intel Xeon).", "Together these used 55 vCPU-hours."]}}